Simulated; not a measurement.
{"formula": "NaErSe2", "space_group": "R-3m", "property": "quasiparticle band gap", "method": {"name": "G₀W₀ from r²SCAN, without phonons or spin–orbit coupling", "program": "our DFT code", "known_error": "In our tests on six semiconductors with 4f electrons in the core, G₀W₀ from r²SCAN missed the measured optical gap by up to 0.5 eV, either way."}, "notes": ["The 4f electrons of Er are held in the core, so this is the gap between the other bands, and any 4f level inside it is missed. There is no harder PAW file with that core, so every run has the usual one for Er.", "Excitons absorb light below this gap: by some tens of meV in a covalent semiconductor, by up to several tenths of an eV in an oxide, and by 1 to 4 eV where molecular ions or separate groups, such as NO₂⁻ or VO₄³⁻, hold them.", "Our DFT code gives the quasiparticle levels, and our own scripts extrapolate them in plane waves and k-points and interpolate them onto a denser mesh of k-points.", "Coordinates of k are in the reciprocal axes of the conventional cell.", "The remaining notes are on the crystal's structure and ground state.", "Er is calculated as trivalent, with its 4f electrons held in the core, so their moment and levels are left out. Its PAW file is pslibrary's, regenerated with an added f projector that was set by agreement with VASP."], "structure": {"cell": {"a": 4.087, "c": 20.746}, "sites": [["Na", "3a", 0, 0, 0], ["Er", "3b", 0, 0, 0.5], ["Se", "6c", 0, 0, 0.2429]], "relaxed_in": "r²SCAN", "starting_structure": "a calculated one from the Materials Project"}, "values": {"band_gap_eV": 3.49, "gap_type": "indirect", "valence_top_at": "Γ", "conduction_bottom_at": "zone-boundary point k = (0, 0.5, 1)", "least_direct_gap_eV": 4.58, "least_direct_gap_at": "zone-boundary point k = (0, 0.5, 1)", "numerical_error_eV": 0.09, "quasiparticle_weight_at_valence_top": 0.79, "quasiparticle_weight_at_conduction_bottom": 0.8, "gap_between_the_same_states_in_r²SCAN_eV": 2.3, "gap_between_the_same_states_with_bare_exchange_eV": 8.5}, "ground_state": {"method": "r²SCAN", "program": "our DFT code", "energy_above_hull_meV_per_atom": 0, "band_gap_eV": 2.3, "magnetic_order_without_4f_moments": "none"}, "notes_on_the_results": {"notes": ["On 49 k-points, with the screening and the empty bands cut off at 100 eV, G₀W₀'s gap is an unconverged 3.27 eV. Extrapolating the mesh, from 32 and 49 points, changes that by +0.05 eV. Extrapolating the basis, by runs with harder PAW files and cutoffs of up to 400 eV on a coarser mesh, and by a remainder that is fitted to higher cutoffs in small cells, changes it by +0.17 eV. The numerical error is about ±0.09 eV, mostly from carrying the basis's effect from the coarser mesh to the edge states."]}, "run_times": {"this_property": ["Our DFT code, G₀W₀@r²SCAN quasiparticle energies with their ground state, 6 runs (4 atoms): from 5 s (4 k-points, 253 bands, 100 eV screening cutoff) to 63 s (4 k-points, 1,843 bands, 400 eV screening cutoff) on 4 vCPUs (Intel Xeon), summing to 1.8 min.", "Our DFT code, r²SCAN single point with band energies (4 atoms, 108 k-points, bands at 11 k-points): 5 s on 4 vCPUs (Intel Xeon).", "Together these used 7.6 vCPU-minutes."]}}